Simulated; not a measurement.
{"formula": "Sb2(PO4)3", "space_group": "R-3", "property": "band gap and magnetic moments under pressure", "method": {"name": "r²SCAN, from cells of slightly less and more volume with the shape and atoms relaxed, at 0 K", "program": "dft", "known_error": "In our tests of r²SCAN on nine mostly stiff crystals without moments, the gap's dE/d ln V was on average 1.0 eV from the measured one and its dE/dP 7 meV per GPa, though a soft crystal's error per GPa can be many times that, and those tests say nothing of a magnet's slopes."}, "notes": ["The slopes leave out spin–orbit coupling, which can change them.", "The remaining notes are on the crystal's structure and ground state.", "r²SCAN can choose the wrong magnetic order, or give one to a crystal that really has none."], "caution": "Some of these results are doubtful; see the notes after them.", "structure": {"cell": {"a": 8.367, "c": 22.807}, "sites": [["Sb", "6c", 0, 0, 0.1416], ["Sb", "6c", 0, 0, 0.3456], ["P", "18f", 0.0042, 0.2983, 0.2512], ["O", "18f", 0.0265, 0.232, 0.1915], ["O", "18f", 0.0454, 0.836, 0.0842], ["O", "18f", 0.0822, 0.8624, 0.7037], ["O", "18f", 0.0851, 0.8655, 0.3946]], "relaxed_in": "r²SCAN", "starting_structure": "a calculated one from the Materials Project"}, "values": {"gap_slope_with_pressure_meV_per_GPa": null, "gap_slope_with_log_volume_eV": null, "least_direct_gap_slope_with_log_volume_eV": null, "log_moment_slope_with_log_volume": -0.03, "hydrostatic_bulk_modulus_GPa": 55.8}, "ground_state": {"method": "r²SCAN", "program": "dft", "energy_above_hull_meV_per_atom": 35, "band_gap_eV": 0.48, "band_gap_with_spin_orbit_eV": 0.48, "magnetic_order": "ferromagnetic", "kind_of_order_is_decided_in_this_method": false}, "notes_on_the_results": {"notes": ["With 2% less and more volume (steps of 0.02 in ln V), and the shape and atoms relaxed, in the same magnetic order, the pressure changes by +1.14 and −1.09 GPa, which is a bulk modulus of 55.8 GPa. Each 1% of volume changes a by 0.29% and c by 0.42%.", "The r²SCAN gap changes by +43 meV when squeezed and by −62 meV when stretched. Those make no single slope. The squeezed side alone gives a dE/d ln V of −2.15 eV and the stretched side −3.10, and neither counts as a result.", "The least direct gap changes by +78 meV when squeezed and by −61 meV when stretched. Those make no single slope. The squeezed side alone gives a dE/d ln V of −3.92 eV and the stretched side −3.06, and neither counts as a result.", "The integral of the spin density's size, which is 0.06 μB per atom, changes by +0.06% when squeezed and by −0.06% when stretched, so d ln m/d ln V is −0.03. The net moment doesn't change.", "The remaining notes are on the crystal's structure and ground state.", "The magnetic order is undecided, since the lowest states are too close to rank with confidence.", "The gap depends on the order: in r²SCAN and on the same k-points, another state, with opposed spins and no net moment, has a gap that is 0.14 eV wider.", "In r²SCAN, a gap as narrow as this crystal's is often half the real one, or less.", "By the formula's charges, its Sb has a partly filled s shell, so in the real crystal those ions may split into two valences, and have no moments. In our tests the lowest forms of BaBiO₃, SrBiO₃ and BiO₂ had two Bi sites and no moments."]}, "run_times": {"this_property": ["r²SCAN relaxation in a fixed cell, 7 runs (34 atoms, 98 k-points, spin-polarised): from 39 s (5 steps) to 77 s (8 steps) on 16 vCPUs (AMD EPYC), summing to 6.4 min.", "r²SCAN single point with band energies, 3 runs (34 atoms, 98 k-points, spin-polarised): from 28 s to 49 s (both of those: bands at 34 k-points) on 16 vCPUs, summing to 1.8 min.", "Together these used 2.2 vCPU-hours."]}}